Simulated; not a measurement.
{"formula": "TlBr", "space_group": "Pm-3m", "property": "relaxed structure and ground state", "method": {"name": "SCAN", "program": "VASP 6.6.1", "in_general": "The crystal is relaxed with density functional theory in VASP, a plane-wave PAW code, using SCAN, a meta-GGA functional, with spin. DFT starts from a learned potential's guess (PET-MAD or PET-OMat) where that lies near the starting structure, and from the starting structure too where the guess goes far. A few collinear magnetic orders are tried wherever a moment survives, and the relaxation keeps the starting symmetry unless such an order lowers it. All this is at 0 K, for perfectly ordered crystals, without zero-point energy, spin–orbit coupling, a Hubbard U or long-range dispersion forces. VASP gives the energies, forces and stresses, and our own optimiser moves the atoms and the cell, with the stress corrected for the finite cutoff.", "caveats": ["Spin–orbit coupling, which is left out, may narrow this gap. In our tests on 202 insulators with thallium, pooled over methods from PBE and r²SCAN to hybrids and G₀W₀, it took 0.15 eV off the gap in the median, and up to 1.0."]}, "values": {"volume_Å3_per_atom": 31.43, "density_g_per_cm3": 7.51, "formation_energy_eV_per_atom": -0.906, "band_gap_eV": 2.26, "least_direct_gap_eV": 2.26, "magnetic_order": "none"}, "structure": {"cell": {"a": 3.976}, "sites": [["Tl", "1a", 0, 0, 0], ["Br", "1b", 0.5, 0.5, 0.5]], "relaxed_in": "SCAN", "starting_structure": "a measured one from the Crystallography Open Database", "before_relaxation": {"space_group": "Pm-3m", "cell": {"a": 3.98}, "sites": [["Tl", "1a", 0, 0, 0], ["Br", "1b", 0.5, 0.5, 0.5]]}}, "measured": ["Measured at an unlisted temperature: a = 3.980 Å (Wyckoff, Crystal Structures, volume 1, 1963; COD 9008825). The relaxed volume is 0.3% smaller."], "notes_on_the_results": {"notes": ["Relaxed TlBr: space group Pm-3m, 2 atoms in the primitive cell, 31.43 Å³ per atom, 7.51 g/cm³", "Neighbours: Tl has 8 Br at 3.44 Å [TlBr₈ cube]. Br has 8 Tl at 3.44 Å. The shortest Tl–Tl distance is 3.98 Å.", "Formation energy: −0.906 eV per atom, from hcp Tl (space group P6_3/mmc) and solid Br₂ (space group Cmce).", "Magnetism: no moments survive from a start with parallel spins.", "Band gap (SCAN): 2.26 eV, direct, at X. Spin–orbit coupling, which is left out, may narrow this gap. In our tests on 202 insulators with thallium, pooled over methods from PBE and r²SCAN to hybrids and G₀W₀, it took 0.15 eV off the gap in the median, and up to 1.0."]}, "run_times": {"this_calculation": ["VASP, SCAN single point (2 atoms, 5×5×5 k-mesh, spin-polarised, light settings): 21 s on 4 vCPUs (Intel Xeon).", "The learned potential PET-OMat, finite-difference Hessian to precondition DFT's relaxation, 2 runs (2 atoms): 9 to 11 s each on 4 vCPUs (AMD EPYC).", "VASP, SCAN relaxation, 2 runs (2 atoms, 3 steps): 40 s (5×5×5 k-mesh) and 59 s (500 k-points) on 4 vCPUs (Intel Xeon).", "VASP, SCAN single point with band energies (2 atoms, 128 k-points, bands at 49 k-points): 46 s on 4 vCPUs (Intel Xeon).", "Together these used 12 vCPU-minutes."]}}